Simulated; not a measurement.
{"material": "amorphous Ga₀.₇Al₀.₃O₀.₉₁N₀.₃₉ on 4H-SiC", "family": "amorphous insulators on GaN and silicon carbide", "design": {"channel": "4H-SiC", "host": "Ga", "guest": "Al", "share": 0.3, "nitrogen": 0.3}, "what": "one cell of amorphous Ga₀.₇Al₀.₃O₀.₉₁N₀.₃₉", "formula": "Al17Ga39N22O51", "method": "Quenched from the melt with the learned potential PET-MAD, which also gave the vibrations, and relaxed with its cell in r²SCAN (our DFT code). The gap with vibrations is from one snapshot, so its difference from the gap at rest is noisy. A gap is at Γ. It passes over one filled level for every 20 anions, and up to as many empty ones that are spread over fewer than ten atoms. The optical permittivity is from r²SCAN in VASP.", "check_against_measurements": {"summary": "Barriers for holes were compared with 18 photoemission values from three groups, mostly of simple oxides on GaN. A change of insulator within one group's values was 0.63 eV off, against 1.03 eV for predicting no change, but among the metal oxides alone it was hardly better than predicting no change. Barriers for electrons failed the same check (1.6 eV off, no better than no change), and oxynitrides, the interface's own dipole and the other properties are unchecked.", "properties": {"barrier for holes": {"bar": "missed, with an error in a change of 0.63 eV, where 0.5 was allowed and predicting no change gives 1.03", "least_change_taken_as_resolved": "0.65 eV"}}, "failed": {"barrier for electrons": "an error in a change of 1.63 eV, against a bar of 0.50 and 1.60 for predicting no change"}}, "known_limit": "Against 12 measured cases on GaN and SiC, ten of this method's conduction edges were within about 0.8 eV, as often high as low. MgO's was about 3 eV too low, and that of an oxide of Al and Ti 1.5 eV too high. So a change in the barrier for electrons between insulators was no better than predicting none.", "caveats": ["By our own rule, a cell is partly crystallised if its cations' strongest Bragg peak is over half a perfect crystal's. Glassy ones have 0.15 to 0.4 of it, and some lie between.", "The hybrid's gaps of these glasses can miss those of real films by about 2 eV either way. Silica's is 9.9 eV against a measured 8.9 (Afanas'ev and Stesmans, 2000), and MgO's barriers on GaN are 2.3 eV for holes and 0.1 for electrons, against a measured 1.2 and 2.8 (Supardan and colleagues, 2019)."], "quench_ps": 14.1, "partly_crystallised": false, "density_g_cm3": 4.307, "optical_permittivity_zz": 3.591, "gap_ev": {"r2scan": 2.246, "hse06": 3.193, "dielectric_dependent_pbe0": 4.168, "dielectric_dependent_pbe0_with_vibrations": 4.015}, "cations": {"Al": {"anions_around": 4.118, "median_bond_angstrom": 1.797}, "Ga": {"anions_around": 4.128, "median_bond_angstrom": 1.917}}, "largest_force_left_ev_angstrom": 0.038, "structure_from_learned_potential": {"lattice_angstrom": [[11.855, 0.0, 0.0], [0.0, 11.855, 0.0], [0.0, 0.0, 11.855]], "sites_fractional": [["O", 0.914, 0.7734, 0.1659], ["O", 0.2943, 0.5633, 0.6068], ["Al", 0.8029, 0.2169, 0.3428], ["N", 0.8568, 0.3936, 0.0945], ["O", 0.8199, 0.6666, 0.9714], ["Ga", 0.2603, 0.0875, 0.8313], ["O", 0.1765, 0.6893, 0.2654], ["O", 0.0142, 0.5779, 0.0093], ["O", 0.2133, 0.2659, 0.3453], ["Al", 0.7653, 0.0085, 0.7195], ["O", 0.3684, 0.8708, 0.0765], ["Ga", 0.7896, 0.4009, 0.708], ["O", 0.5479, 0.87, 0.2643], ["Al", 0.7951, 0.765, 0.5763], ["O", 0.1417, 0.8444, 0.459], ["Al", 0.0556, 0.7491, 0.5379], ["O", 0.1404, 0.4508, 0.7143], ["Ga", 0.4527, 0.8473, 0.3785], ["Ga", 0.7235, 0.1377, 0.0676], ["O", 0.44, 0.3162, 0.3926], ["Al", 0.5923, 0.5004, 0.7398], ["Al", 0.3249, 0.3579, 0.3037], ["Al", 0.2897, 0.9604, 0.1652], ["Al", 0.1484, 0.576, 0.6323], ["O", 0.7658, 0.6613, 0.4602], ["N", 0.0915, 0.1966, 0.1365], ["Ga", 0.5754, 0.3459, 0.9183], ["N", 0.981, 0.8636, 0.9224], ["N", 0.3219, 0.1278, 0.9736], ["Ga", 0.0771, 0.2899, 0.2674], ["Al", 0.2387, 0.7845, 0.3622], ["N", 0.2508, 0.0724, 0.5055], ["O", 0.9328, 0.5831, 0.3125], ["N", 0.1044, 0.7166, 0.6887], ["O", 0.5872, 0.064, 0.0419], ["N", 0.3691, 0.7203, 0.4071], ["O", 0.4554, 0.6471, 0.1772], ["O", 0.4848, 0.9538, 0.4906], ["Ga", 0.583, 0.3857, 0.3708], ["Al", 0.4599, 0.3687, 0.5544], ["Ga", 0.2569, 0.1888, 0.6224], ["Ga", 0.8641, 0.9758, 0.9457], ["O", 0.7339, 0.9466, 0.8498], ["Ga", 0.374, 0.8711, 0.9134], ["Ga", 0.7375, 0.7522, 0.0726], ["Ga", 0.309, 0.4401, 0.7154], ["Ga", 0.356, 0.4248, 0.0091], ["N", 0.2833, 0.5005, 0.3461], ["O", 0.6632, 0.3865, 0.8015], ["O", 0.9269, 0.8052, 0.5052], ["N", 0.3694, 0.1001, 0.7045], ["O", 0.6209, 0.624, 0.8174], ["N", 0.2335, 0.9236, 0.8617], ["Ga", 0.1092, 0.5592, 0.3373], ["Al", 0.8476, 0.9085, 0.1984], ["Ga", 0.4967, 0.8015, 0.1418], ["O", 0.9969, 0.043, 0.527], ["O", 0.5559, 0.2651, 0.5983], ["O", 0.1486, 0.9661, 0.1041], ["O", 0.8179, 0.2752, 0.6344], ["Ga", 0.3089, 0.5992, 0.2247], ["N", 0.8641, 0.1277, 0.9962], ["Ga", 0.9798, 0.806, 0.7647], ["N", 0.4975, 0.4773, 0.9676], ["Ga", 0.9712, 0.728, 0.0256], ["Ga", 0.9119, 0.4668, 0.9585], ["Ga", 0.5223, 0.6342, 0.9391], ["N", 0.0799, 0.4436, 0.2242], ["Ga", 0.6297, 0.9236, 0.966], ["Ga", 0.5179, 0.1583, 0.7093], ["N", 0.6298, 0.4352, 0.232], ["Al", 0.1197, 0.9931, 0.4639], ["O", 0.4915, 0.9637, 0.8839], ["O", 0.8582, 0.4976, 0.8148], ["N", 0.2604, 0.5392, 0.0712], ["O", 0.2826, 0.3813, 0.8654], ["N", 0.5218, 0.5044, 0.4748], ["N", 0.584, 0.7648, 0.0139], ["O", 0.0719, 0.9303, 0.6966], ["Ga", 0.8312, 0.704, 0.3213], ["O", 0.4639, 0.4505, 0.6955], ["Ga", 0.8655, 0.9655, 0.4581], ["Ga", 0.3714, 0.5766, 0.4644], ["Ga", 0.9649, 0.2419, 0.0346], ["Ga", 0.2641, 0.1174, 0.3533], ["O", 0.6996, 0.5196, 0.6377], ["N", 0.8468, 0.7401, 0.7182], ["O", 0.6529, 0.2811, 0.0303], ["O", 0.7745, 0.9219, 0.5851], ["Al", 0.4734, 0.1034, 0.9516], ["Ga", 0.7818, 0.6456, 0.8183], ["O", 0.6996, 0.2959, 0.4224], ["Al", 0.7158, 0.3471, 0.1435], ["O", 0.1233, 0.044, 0.3247], ["O", 0.7112, 0.6752, 0.2104], ["Al", 0.0596, 0.0537, 0.1917], ["O", 0.9268, 0.3022, 0.3215], ["O", 0.791, 0.1045, 0.4393], ["O", 0.9233, 0.0281, 0.2242], ["Al", 0.1264, 0.8959, 0.9713], ["Ga", 0.1294, 0.3287, 0.8207], ["O", 0.8107, 0.8672, 0.3377], ["Ga", 0.362, 0.9856, 0.5896], ["O", 0.0909, 0.6074, 0.4919], ["N", 0.1386, 0.1773, 0.7409], ["Ga", 0.6106, 0.9236, 0.577], ["O", 0.8946, 0.0629, 0.7507], ["O", 0.6306, 0.7646, 0.5833], ["Ga", 0.254, 0.1968, 0.0957], ["O", 0.521, 0.2101, 0.8586], ["Ga", 0.5917, 0.5772, 0.2056], ["Ga", 0.9177, 0.4506, 0.232], ["Ga", 0.7032, 0.2015, 0.5564], ["O", 0.3316, 0.8482, 0.643], ["Ga", 0.256, 0.6649, 0.9836], ["N", 0.0448, 0.3605, 0.9534], ["O", 0.3281, 0.332, 0.1449], ["Ga", 0.6342, 0.6085, 0.5226], ["Al", 0.02, 0.0702, 0.6812], ["O", 0.1451, 0.7565, 0.0167], ["O", 0.3769, 0.7098, 0.9], ["O", 0.7386, 0.2114, 0.2095], ["Ga", 0.2035, 0.8409, 0.7215], ["O", 0.3046, 0.9018, 0.2998], ["N", 0.6384, 0.0688, 0.6533], ["N", 0.7627, 0.9125, 0.069], ["O", 0.3184, 0.3288, 0.5974], ["O", 0.3212, 0.1005, 0.2091], ["Ga", 0.1132, 0.4694, 0.0698]]}, "structure_after_r2scan": {"lattice_angstrom": [[12.085, -0.124, -0.038], [-0.124, 11.691, -0.358], [-0.038, -0.358, 11.752]], "sites_fractional": [["O", 0.9075, 0.7785, 0.1606], ["O", 0.2943, 0.5679, 0.6096], ["Al", 0.8049, 0.2193, 0.3473], ["N", 0.8653, 0.3859, 0.0978], ["O", 0.8182, 0.6693, 0.9661], ["Ga", 0.2635, 0.0863, 0.8315], ["O", 0.1812, 0.6842, 0.2687], ["O", 0.0085, 0.5779, 0.0252], ["O", 0.2132, 0.2703, 0.3464], ["Al", 0.7668, 0.0213, 0.723], ["O", 0.3657, 0.8633, 0.0754], ["Ga", 0.7887, 0.3962, 0.7095], ["O", 0.5444, 0.8844, 0.2632], ["Al", 0.7941, 0.7689, 0.5761], ["O", 0.1355, 0.8408, 0.4581], ["Al", 0.0481, 0.7416, 0.5302], ["O", 0.1472, 0.4532, 0.7184], ["Ga", 0.4531, 0.8506, 0.3744], ["Ga", 0.7292, 0.1315, 0.067], ["O", 0.4412, 0.3127, 0.3903], ["Al", 0.5949, 0.4927, 0.7305], ["Al", 0.3295, 0.3549, 0.3031], ["Al", 0.2879, 0.9552, 0.168], ["Al", 0.1494, 0.5747, 0.6317], ["O", 0.7478, 0.6717, 0.4548], ["N", 0.0937, 0.1937, 0.1357], ["Ga", 0.5852, 0.3506, 0.9266], ["N", 0.981, 0.8613, 0.9228], ["N", 0.3259, 0.1285, 0.9749], ["Ga", 0.0759, 0.2908, 0.271], ["Al", 0.2394, 0.787, 0.3671], ["N", 0.2491, 0.0702, 0.5052], ["O", 0.9107, 0.5905, 0.313], ["N", 0.097, 0.7154, 0.6827], ["O", 0.5877, 0.0673, 0.0388], ["N", 0.3713, 0.7183, 0.3971], ["O", 0.4593, 0.6516, 0.172], ["O", 0.4858, 0.9514, 0.4984], ["Ga", 0.5844, 0.3881, 0.3691], ["Al", 0.4561, 0.3638, 0.5502], ["Ga", 0.2581, 0.1882, 0.6273], ["Ga", 0.8652, 0.9711, 0.9488], ["O", 0.7354, 0.9497, 0.8467], ["Ga", 0.3719, 0.8685, 0.9102], ["Ga", 0.7334, 0.756, 0.0674], ["Ga", 0.3101, 0.4463, 0.716], ["Ga", 0.3605, 0.4281, 0.0162], ["N", 0.2947, 0.5007, 0.347], ["O", 0.6588, 0.383, 0.7984], ["O", 0.9239, 0.8042, 0.5061], ["N", 0.3695, 0.1022, 0.7058], ["O", 0.622, 0.6187, 0.8152], ["N", 0.2349, 0.9208, 0.8586], ["Ga", 0.139, 0.5485, 0.342], ["Al", 0.8458, 0.9128, 0.1999], ["Ga", 0.5006, 0.8042, 0.1381], ["O", 0.9972, 0.0435, 0.5279], ["O", 0.5496, 0.2626, 0.596], ["O", 0.151, 0.9601, 0.1038], ["O", 0.8132, 0.2683, 0.6313], ["Ga", 0.3245, 0.6108, 0.2376], ["N", 0.8674, 0.1265, 0.9958], ["Ga", 0.978, 0.8033, 0.7617], ["N", 0.5126, 0.487, 0.9972], ["Ga", 0.9665, 0.7284, 0.0228], ["Ga", 0.9148, 0.4612, 0.9631], ["Ga", 0.5208, 0.6394, 0.9302], ["N", 0.0798, 0.4448, 0.2292], ["Ga", 0.6285, 0.9257, 0.9584], ["Ga", 0.5165, 0.1629, 0.7119], ["N", 0.6321, 0.4339, 0.2322], ["Al", 0.1161, 0.9917, 0.4613], ["O", 0.488, 0.9612, 0.8783], ["O", 0.8596, 0.492, 0.8194], ["N", 0.264, 0.5423, 0.0786], ["O", 0.2906, 0.3896, 0.8683], ["N", 0.519, 0.504, 0.4834], ["N", 0.5834, 0.773, 0.0061], ["O", 0.0681, 0.9323, 0.7011], ["Ga", 0.8084, 0.7008, 0.311], ["O", 0.4617, 0.4522, 0.7001], ["Ga", 0.8621, 0.9669, 0.4609], ["Ga", 0.3773, 0.5815, 0.4721], ["Ga", 0.9667, 0.2438, 0.0386], ["Ga", 0.2601, 0.1204, 0.3571], ["O", 0.7042, 0.5138, 0.6347], ["N", 0.8459, 0.7337, 0.714], ["O", 0.6683, 0.2807, 0.0253], ["O", 0.772, 0.9254, 0.5862], ["Al", 0.4741, 0.105, 0.9524], ["Ga", 0.7822, 0.6409, 0.813], ["O", 0.6958, 0.297, 0.4234], ["Al", 0.7247, 0.344, 0.149], ["O", 0.123, 0.0413, 0.3235], ["O", 0.6971, 0.6684, 0.19], ["Al", 0.0601, 0.051, 0.1899], ["O", 0.9293, 0.3041, 0.3267], ["O", 0.7893, 0.1054, 0.439], ["O", 0.9262, 0.0321, 0.2276], ["Al", 0.1277, 0.8903, 0.9653], ["Ga", 0.1363, 0.3325, 0.8255], ["O", 0.8044, 0.8684, 0.3356], ["Ga", 0.3589, 0.9842, 0.5869], ["O", 0.0937, 0.597, 0.4887], ["N", 0.1437, 0.1779, 0.7448], ["Ga", 0.6081, 0.9222, 0.5879], ["O", 0.8967, 0.0733, 0.7498], ["O", 0.6263, 0.7656, 0.5999], ["Ga", 0.2534, 0.1933, 0.0984], ["O", 0.5158, 0.2166, 0.8651], ["Ga", 0.5813, 0.5537, 0.1587], ["Ga", 0.9219, 0.4558, 0.2374], ["Ga", 0.6947, 0.1982, 0.5518], ["O", 0.3174, 0.8452, 0.6271], ["Ga", 0.2639, 0.6655, 0.9914], ["N", 0.0497, 0.3614, 0.9566], ["O", 0.3329, 0.3324, 0.1458], ["Ga", 0.6314, 0.6107, 0.529], ["Al", 0.0212, 0.072, 0.6845], ["O", 0.1453, 0.7483, 0.9964], ["O", 0.3768, 0.702, 0.8945], ["O", 0.7424, 0.2095, 0.2117], ["Ga", 0.197, 0.8415, 0.7143], ["O", 0.3049, 0.9018, 0.3032], ["N", 0.6377, 0.0735, 0.6597], ["N", 0.7606, 0.9198, 0.0692], ["O", 0.3168, 0.3281, 0.5952], ["O", 0.3183, 0.1004, 0.2121], ["Ga", 0.1156, 0.4766, 0.0758]]}, "run_times": ["r²SCAN and HSE06 on the channel's crystal in our DFT code (8 atoms): 8 s on 16 vCPUs (Intel Xeon).", "melt, quench and vibrations of the glass with PET-MAD, 6 runs (129 atoms): 3,050 to 4,004 s each on 4 vCPUs (AMD EPYC).", "r²SCAN relaxation of the glass in our DFT code, 6 runs (129 atoms): 147 to 541 s each on 16 vCPUs (AMD EPYC, Intel Xeon).", "levels of the glass in our DFT code, once with HSE06 and twice with dielectric-dependent PBE0, 6 runs (129 atoms): 323 to 1,130 s each on 16 vCPUs (AMD EPYC, Intel Xeon).", "melt and quench of the insulator on the channel with PET-MAD, 10 runs (303 atoms): 1,289 to 2,778 s each on 16 vCPUs (AMD EPYC).", "r²SCAN relaxation of the stack in our DFT code, 10 runs (399 atoms): 209 to 586 s each on 16 vCPUs (Intel Xeon)."]}